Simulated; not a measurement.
{"formula": "ZrCuAuAl", "space_group": "P6_3mc", "property": "plasma frequency and Fermi velocity", "method": {"name": "r²SCAN", "program": "The DFT code and BoltzTraP2 26.3.1", "known_error": "In our tests on 28 metals, its plasma frequencies missed the measured ones by 13% in the median and were mostly too high, most of all in the magnets Fe and FeSn, at 1.7 and 2.6 times the measured."}, "notes": ["BoltzTraP2 interpolated the bands from 135 irreducible k-points. The sums over the Fermi surface are at 300 K, without spin–orbit coupling. The plasma frequency is Drude's, unscreened. All electrons are taken to have one mean free path λ, which isn't calculated. Correlations that make electrons heavier are left out."], "structure": {"cell": {"a": 4.319, "c": 8.372}, "sites": [["Zr", "2b", "1/3", "2/3", 0], ["Cu", "2b", "1/3", "2/3", 0.3379], ["Au", "2b", "1/3", "2/3", 0.661], ["Al", "2a", 0, 0, 0.2668]], "relaxed_in": "r²SCAN", "starting_structure": "a calculated one from the Open Quantum Materials Database"}, "values": {"plasma_frequency_eV": 3.44, "rms_fermi_velocity_1e5_m_per_s": 4.09, "resistivity_times_mean_free_path_1e-16_ohm_m2": 18.6, "lowest_plasma_frequency_eV": 3.0, "highest_plasma_frequency_eV": 3.65, "resistivity_times_mean_free_path_along_best_axis_1e-16_ohm_m2": 18.2, "resistivity_times_mean_free_path_along_worst_axis_1e-16_ohm_m2": 19.4}, "ground_state": {"method": "r²SCAN", "program": "dft", "energy_above_hull_meV_per_atom": 23, "magnetic_order": "none"}, "notes_on_the_results": {"notes": ["The plasma frequency is 3.65 eV in the ab plane and 3.00 along c, with a root mean square of 3.44. On their own k-mesh, these sums have 0.46 states per eV and atom at the Fermi level.", "The resistivity times λ is 18.2 × 10⁻¹⁶ Ω m² in the ab plane and 19.4 along c, with a harmonic mean of 18.6."]}, "run_times": {"this_property": ["r²SCAN single point with band energies, 2 runs (8 atoms, 405 k-points): 18 s (bands at 64 k-points) and 22 s (bands at 135 k-points) on 4 vCPUs (AMD EPYC).", "r²SCAN single point with band energies (8 atoms, 405 k-points, bands at 320 k-points): 14 s on 16 vCPUs (AMD EPYC).", "BoltzTraP2, band interpolation and Boltzmann transport, 2 runs (8 atoms, 6 bands): 4 s (64 irreducible k-points) and 4 s (135 irreducible k-points) on 4 vCPUs (AMD EPYC).", "Together these used 6.9 vCPU-minutes."]}}